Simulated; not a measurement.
{"formula": "Sc3Rh3GeAs2", "space_group": "P-62m", "property": "surface energy and work function", "of": {"face": "(1 1 -2 1)", "terminations": ["2 As, with 2 Sc at 0.21 Å beneath it as cut", "RhGe, with Sc at 0.42 Å beneath it as cut"]}, "method": {"name": "r²SCAN on a slab", "program": "dft", "known_error": "In our r²SCAN tests, work functions were 0.2 eV too low on average and up to 0.7 (37 faces of 16 crystals), and five elements' mean surface energies within 21% of measurement; compounds' are untested."}, "notes": ["The surface stress is rough: in our test on one face of a metal, it went from 0.8 to 1.9 N/m with the mesh and the thickness.", "The cut breaks 15.4 Sc–Rh (2.94 to 3.09 Å), 10.3 Sc–As (2.77 Å), 6.8 Sc–Sc (3.46 Å), 5.1 Rh–Ge (2.52 Å), 3.4 Rh–As (2.56 Å), 3.4 Rh–Rh (2.84 Å) and 1.7 Sc–Ge (2.78 Å) bonds per nm², for the two new faces together.", "The slab's two sides differ, so its energy and stress are their means, and any pair of numbers is in the order of the terminations.", "The slab is bare and stoichiometric. A learned potential (PET-OMat) chose its cut and starting positions, from which r²SCAN relaxed it, with its middle held. A reconstruction may have been missed, and no other thickness was tried."], "structure": {"cell": {"a": 6.653, "c": 3.83}, "sites": [["Sc", "3f", 0.418, 0, 0], ["Rh", "3g", 0.7536, 0, 0.5], ["Ge", "1a", 0, 0, 0], ["As", "2d", "1/3", "2/3", 0.5]], "relaxed_in": "r²SCAN", "starting_structure": "a calculated one from the Open Quantum Materials Database", "slab": {"atoms": 45, "thickness_A": 12.6, "surface_cell": {"a": 7.68, "b": 7.68, "gamma": 97.3}}}, "values": {"mean_surface_energy_J_per_m2": 1.31, "work_function_eV": [4.05, 4.2], "mean_tensile_surface_stress_averaged_over_directions_N_per_m": 1.5, "outer_atoms_move_out_from_slab_middle_A": [{"As": 0.05}, {"Ge": 0.09, "Rh": -0.45}]}, "ground_state": {"method": "r²SCAN", "program": "dft", "energy_above_hull_meV_per_atom": 0, "magnetic_order": "none"}, "run_times": {"this_property": ["The learned potential PET-OMat, first guess at the structure, which DFT may not use (9 atoms): 8 s on 4 vCPUs (Intel Xeon).", "The learned potential PET-OMat, screening and relaxations of candidate slabs, 3 runs (at most 112 atoms): from 28 s (1 face) to 4.2 min (11 faces) on 16 vCPUs, summing to 5.5 min.", "r²SCAN relaxation in a fixed cell, 3 runs (cell with vacuum): from 44 s (27 atoms, 60 k-points, 5 steps) to 74 s (45 atoms, 25 k-points, 6 steps) on 16 vCPUs, summing to 2.9 min.", "r²SCAN single point, 3 runs (cell with vacuum): from 21 s (27 atoms, 81 k-points) to 80 s (45 atoms, 64 k-points) on 16 vCPUs (AMD EPYC), summing to 2.4 min.", "r²SCAN single point, 3 runs (9 atoms): from 25 s (1,377 k-points) to 1.9 min (1,664 k-points) on 4 vCPUs (AMD EPYC), summing to 3.8 min.", "Together these used 3.1 vCPU-hours.", "These runs were for 3 cuts of its faces together."]}}